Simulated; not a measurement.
{"formula": "TiCu6Zn6", "space_group": "Immm", "property": "electric field gradients and quadrupole couplings", "method": {"name": "r²SCAN", "program": "dft", "known_error": "In our tests on 74 crystals, none a known magnet or with a U, 83 quadrupole couplings lay typically 10% from the measured ones, but small ones can be far off, and in four salts with nearly degenerate d orbitals Fe's Mössbauer splittings were mostly 1.6 to 3 times too large."}, "notes": ["The gradients are for atoms at rest. Vzz is the tensor's principal value of largest size. A coupling is the size of eQVzz/h, for the isotope's tabulated quadrupole moment Q (Stone, IAEA, INDC(NDS)-0833, 2021). A site's number counts its element's sites in the structure's order.", "The gradients are those of the magnetic state, whose order, uneven filling of the orbitals or slight distortion can give a site a gradient or an asymmetry that the structure's symmetry forbids. Where it makes a site's atoms differ, the largest is given. An NQR line leaves out the hyperfine field of that order, which would split it.", "The remaining notes are on the crystal's structure and ground state.", "r²SCAN can give a metal moments that are too large, or that the real one lacks, and can choose the wrong order."], "caution": "Some of these results are doubtful; see the notes after them.", "values": {"sites": {"Ti": {"Vzz_1e21_V_per_m2": 1.37, "asymmetry": 0.92, "isotope": "49Ti", "quadrupole_coupling_size_MHz": 8.16, "highest_NQR_line_MHz": 1.59}, "Cu1": {"Vzz_1e21_V_per_m2": -3.74, "asymmetry": 0.45, "Vzz_axis": "along c", "isotope": "63Cu", "quadrupole_coupling_size_MHz": 19.9, "highest_NQR_line_MHz": 10.3}, "Cu2": {"Vzz_1e21_V_per_m2": -3.36, "asymmetry": 0.82, "Vzz_axis": "at 30° to its shortest bond (to Cu)", "isotope": "63Cu", "quadrupole_coupling_size_MHz": 17.9, "highest_NQR_line_MHz": 9.87}, "Zn1": {"Vzz_1e21_V_per_m2": 2.59, "asymmetry": 0.43, "isotope": "67Zn", "quadrupole_coupling_size_MHz": 7.64, "highest_NQR_line_MHz": 2.22}, "Zn2": {"Vzz_1e21_V_per_m2": -4.46, "asymmetry": 0.81, "isotope": "67Zn", "quadrupole_coupling_size_MHz": 13.2, "highest_NQR_line_MHz": 3.59}, "Zn3": {"Vzz_1e21_V_per_m2": -5.56, "asymmetry": 0.45, "isotope": "67Zn", "quadrupole_coupling_size_MHz": 16.4, "highest_NQR_line_MHz": 4.75}}}, "structure": {"cell": {"a": 4.832, "b": 8.361, "c": 8.522}, "sites": [["Ti", "2a", 0, 0, 0], ["Cu", "4h", 0, 0.2716, 0.5], ["Cu", "8k", 0.25, 0.25, 0.25], ["Zn", "4g", 0, 0.3391, 0], ["Zn", "4i", 0, 0, 0.3447], ["Zn", "4j", 0.5, 0, 0.1873]], "relaxed_in": "r²SCAN", "starting_structure": "a calculated one from the Alexandria database"}, "ground_state": {"method": "r²SCAN", "program": "dft", "energy_above_hull_meV_per_atom": 50, "magnetic_order": "antiferromagnetic"}, "notes_on_the_results": {"notes": ["By Löwdin's projections, Cu1's d orbitals hold 9.80 electrons, and dxy + dx²−y² − (dxz + dyz)/2 − dz² is 0.00, with z along the axis of Vzz; Cu2's d orbitals hold 9.80 electrons, and dxy + dx²−y² − (dxz + dyz)/2 − dz² is +0.01, with z along the axis of Vzz. These counts move charge from anions to cations, so they compare only between sites with like neighbours, and to about 0.03 electron. A positive imbalance makes Vzz more positive, but uneven p orbitals, which aren't counted, often outweigh it.", "At Ti, Zn1, Zn2 and Zn3, a coarser mesh of k-points may change the gradient by up to a quarter, or by 0.04 × 10²¹ V/m² where it is small.", "Where the asymmetry is near 1, Vzz's sign and axis say little."]}, "run_times": {"this_property": ["r²SCAN single point with electric field gradients, 2 runs (26 atoms, spin-polarised): 80 s (160 k-points) and 2.5 min (300 k-points) on 16 vCPUs (Intel Xeon).", "r²SCAN single point (26 atoms, 250 k-points, spin-polarised): 2.0 min on 16 vCPUs (Intel Xeon).", "Together these used 93 vCPU-minutes."]}}